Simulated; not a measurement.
{"formula": "Ca5Bi3O12", "space_group": "P-62m", "property": "relaxed structure and formation energy", "method": {"name": "r²SCAN", "program": "dft", "known_error": "On oxides and halides in our tests, it missed measured formation enthalpies by 0.07 eV per atom and volumes by 1% on average. Its competing phases and elements may have used any of our builds. Put on one zero, their energies agreed within 0.13 meV per atom in nine of ten, but about one magnetic run in fifty ended in another state."}, "notes": ["A learned potential took the relaxation's first steps, and DFT finished it. No distortion of lower symmetry was looked for, except any that an order of spins or orbitals brings, so the crystal may be unstable against one.", "The values with spin–orbit coupling rest on a further run, with no atom moved. All the others leave it out. In our tests on four compounds of Pb, formation energies lay 0.12 eV per atom below measured enthalpies on average without the coupling, and 0.03 below with it.", "The hull is built from a list of measured and predicted phases of these elements, in the same method. Most of those were relaxed by a learned potential and then loosely by DFT, which in a few left the potential's cell as it was.", "Without spin–orbit coupling, which lowers free atoms of Tl, Pb, Bi and Po, the cohesive energy is too high.", "The states at the Fermi level are averaged over about 0.1 eV.", "A label such as Ca1 counts that element's sites, in the structure's order.", "The formation energy is relative to fcc Ca, rhombohedral Bi and O₂ molecules.", "Our list of phases has no other structure of this formula, so none was compared."], "caution": "Some of these results are doubtful; see the notes after them.", "values": {"formation_energy_eV_per_atom": -2.191, "energy_above_hull_meV_per_atom": 7, "cohesive_energy_eV_per_atom": 4.76, "band_gap_eV": 0.0, "states_at_fermi_level_per_eV_per_atom": 0.14, "unenhanced_sommerfeld_coefficient_mJ_per_K2_per_mol_of_atoms": 0.32, "density_g_per_cm3": 6.12, "volume_Å3_per_atom": 13.83, "magnetic_order": "none", "formation_energy_with_spin_orbit_eV_per_atom": -2.121, "band_gap_with_spin_orbit_eV": 0.0, "states_at_fermi_level_with_spin_orbit_per_eV_per_atom": 0.13, "dimensions_of_bonding": 3, "is_polar": false, "nearest_neighbours_Å": {"Bi–O": 2.1, "Ca–O": 2.31}, "neighbours": {"Ca1": "9 O (6 at 2.51 and 3 at 2.81 Å)", "Ca2": "7 O (1 at 2.31, 2 at 2.45 and 4 at 2.46 Å)", "Bi": "6 O (2 at 2.10, 2 at 2.16 and 2 at 2.21 Å) [BiO₆ octahedron, angles 78 to 104°]", "O1": "2 Bi at 2.16 Å and 3 Ca (1 at 2.31 and 2 at 2.81 Å)", "O2": "2 Bi at 2.21 Å (101° apart) and 2 Ca at 2.45 Å", "O3": "1 Bi at 2.10 Å and 4 Ca (2 at 2.46 and 2 at 2.51 Å)"}, "shortest_distances_of_other_pairs_Å": {"Ca–Ca": 3.4, "Bi–Bi": 3.4, "Ca–Bi": 3.5}, "lowest_mixture_of_other_formulas": [{"formula": "Ca4Bi2O9", "space_group": "P2_1/c", "share_of_atoms": 0.75, "formation_energy_eV_per_atom": -2.258, "structure_is_by_analogy": true}, {"formula": "CaBiO3", "space_group": "R3", "share_of_atoms": 0.25, "formation_energy_eV_per_atom": -2.016, "structure_is_from": "OQMD"}], "energy_above_that_mixture_meV_per_atom": 7}, "structure": {"cell": {"a": 9.691, "c": 3.401}, "sites": [["Ca", "2c", "1/3", "2/3", 0], ["Ca", "3f", 0.2857, 0, 0], ["Bi", "3g", 0.6618, 0, 0.5], ["O", "3f", 0.5239, 0, 0], ["O", "3f", 0.807, 0, 0], ["O", "6k", 0.1989, 0.4489, 0.5]], "relaxed_in": "r²SCAN", "before_relaxation": {"source": "a guess, made by putting other elements into another crystal's structure, and relaxing or resizing it with learned potentials", "space_group": "P-62m", "cell": {"a": 9.726, "c": 3.37}, "sites": [["Ca", "2c", "1/3", "2/3", 0], ["Ca", "3f", 0.2857, 0, 0], ["Bi", "3g", 0.6629, 0, 0.5], ["O", "3f", 0.5235, 0, 0], ["O", "3f", 0.807, 0, 0], ["O", "6k", 0.2008, 0.4483, 0.5]]}}, "notes_on_the_results": {"notes": ["Through its 9 O, Ca1 shares faces with 5 Ca, edges with 6 Bi, and corners with 9 Ca. Through its 7 O, Ca2 shares faces with 2 Ca, edges with 2 Ca and 4 Bi, and corners with 6 Ca and 2 Bi. Through its 6 O, Bi shares edges with 8 Ca and 2 Bi, and corners with 2 Ca.", "The relaxed crystal is itself among the listed phases, one built by analogy with a form of Ca₅Ir₃O₁₂.", "No moments survive from a start with parallel spins.", "By the formula's charges, its Bi has a partly filled s shell, so in the real crystal those ions may split into two valences and open a gap. In our tests BaBiO₃, SrBiO₃ and BiO₂ were metals with one Bi site, but had gaps in lower forms with two."]}, "run_times": {"relaxation_and_ground_state": ["The learned potential PET-MAD, first guess at the structure, which DFT may not use (20 atoms): 11 s on 4 vCPUs (Intel Xeon).", "r²SCAN single point, 4 runs (20 atoms): from 8 s (81 k-points, light settings) to 38 s (81 k-points, spin-polarised, light settings) on 4 vCPUs, summing to 87 s.", "r²SCAN relaxation (20 atoms, 176 k-points, 6 steps): 13 s on 16 vCPUs (AMD EPYC).", "r²SCAN single point with band energies (20 atoms, 192 k-points, bands at 104 k-points): 27 s on 16 vCPUs (AMD EPYC).", "r²SCAN single point with density of states (20 atoms, 81 k-points, 648-point k-mesh for the density of states): 18 s on 16 vCPUs (AMD EPYC).", "r²SCAN+SOC single point with density of states (20 atoms, 81 k-points, 648-point k-mesh for the density of states): 62 s on 16 vCPUs (AMD EPYC).", "Together these used 39 vCPU-minutes."]}}